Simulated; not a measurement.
{"defect": "interstitial H", "place": "1.3 Å into the amorphous Si₃N₄ from interface 2, GaN(1-100) under Si₃N₄", "stack": "Si₃N₄ on GaN(1-100)", "series": ["interstitial H in a stack of Si₃N₄ on GaN(1-100), by its depth at interface 2, GaN(1-100) under Si₃N₄"], "model": "The clean cell has 298 atoms and is 12.7 × 10.4 Å in the plane. It repeats 13 Å of GaN and 11 Å of amorphous Si₃N₄, with no vacuum. In the plane the GaN has r²SCAN's lattice constant (a = 3.184 Å). The film is one small, fully bonded network of about 2.8 g/cm³, which stands in for the glass. 10% of its atoms are H, which its band edges and permittivity leave out. Each face has seven Ga–N and seven N–Si bonds to the film. In r²SCAN the highest filled level, which lies mostly on N in the film, is 0.8 eV over the channel's valence edge. One H bridges Ga and Si. The cell is one of 48 networks that were annealed by switching bonds under a model of springs, with 18 H atoms on chosen sorts of site. The learned potential PET-MAD relaxed the lowest, and r²SCAN chose among eight for a low energy, a clean gap, a small field in the channel and a usual density. The cell was aged until 47 anneals and pushes with PET-MAD proposed nothing that r²SCAN put 0.01 eV lower. r²SCAN then relaxed its atoms and its period. A real interface has many local structures, and this is only one.", "method": "Plane-wave PAW DFT in our DFT code, with waves that fade out about a cutoff of 510 eV and end at 561, the one k-point (¼, ¼, ¼) and 0.01 eV of Gaussian smearing. The meta-GGA r²SCAN and the screened hybrid HSE06 each relaxed all the atoms, at a fixed lattice. The learned potential PET-MAD, which knows no charge, relaxed 70 starts near this site and proposed 26 forms. Rough neutral single points, and then the relaxed states' orbitals, suggested which charges could be stable with the Fermi level between about 0.0 and 4.8 eV on HSE06's scale below. No charge past ±4 was tried, nor past ±2 in a cell that differs from the clean one only by an O atom or an added H. r²SCAN relaxed the likeliest forms, and some that were built by rule, with the charge +1, 0 or −1. In each charge that it held, it also relaxed any new form among the lowest two that another learned potential found from those forms and 32 or more distortions. That search had two rounds, whose starts and forms are counted together, repeats included. The second had more and other distortions, and handed up to twice as many forms to r²SCAN. HSE06 relaxed the lowest of them and further starts, with the charge +1, 0 or −1. Each charge's lowest state was then solved again, in every functional, with a free spin and a search for lower electronic states. A charge counts only if it stays at the defect. Its periodic images are removed by this study's own solution of Komsa and Pasquarello's model, with a Gaussian charge and a fitted dipole between layers of calculated permittivity, lined up at the far atoms. As a check, HSE06 relaxed each state again in a cell of twice the area, without that search. A layer's band edges are calculated apart, in the same functional on a k-mesh, and lined up by the potential at its inner atoms. They are the bulk material's, and lack a thin layer's confinement, though a monolayer's are those of the lone sheet. A crystal's have r²SCAN's shift from spin–orbit coupling, which nothing else has, and a glass's lie in the tails of its bands. No energy has vibrations or temperature.", "known_errors": "Against 10 measured levels of dangling bonds at Si and SiC under SiO₂, HSE06 was 0.58 eV off on average (28% of the gap). That failed our check, as it did no better between like cases than predicting no change. On Si its +1/0 levels were on average 0.31 eV too low (28%), and its 0/−1 levels 0.13 eV too high (12%). On SiC those of a C adatom over a second-layer C, which may not be the measured centre, were 2.01 eV too high (62%). On the hollow site, which was tried afterwards, its +1/0 level was 0.43 eV too low (13%), and its 0/−1 level 0.92 eV too high (28%). Against 46 measured levels of main-group defects in bulk crystals, placed in the middle of such stacks' channels, HSE06 gave a value for 43, and was 0.13 eV off on average (7% of the gap). That missed our marks, but beat predicting no change between like cases. Against 24 measured levels of transition metals placed likewise, HSE06 was 0.18 eV off on average (13% of the gap). That passed our check. Against 9 measured levels in insulators, which are less surely assigned, HSE06 gave a value for 7, and was 0.54 eV off on average (8% of the insulator's calculated gap), mostly too low. That missed our marks, but beat predicting no change between like cases. Against 36 measured valence offsets at insulators, HSE06 was 0.73 eV off on average (36% of their size), mostly too low. That missed our marks, but beat predicting no change between like cases. HSE06's isotropic hyperfine couplings were a median of 22% from 9 measured ones. That missed our marks, but beat predicting no change between like cases. At the nitride's K centre (a dangling bond on Si with three N behind it), HSE06 had the neutral's spin on that Si, as measured, at 6 of 6 sites, and the measured negative U at 2 of 6 sites (with no value at 1). The mean of its two levels was 1.22 eV too low (27% of the gap). This is no independent check. A 4×4 k-mesh moved r²SCAN's formation energies of seven defects by up to 0.03 eV (about 1%) in a stack on Si that is 12 Å wide, and a Si vacancy's by 0.18 eV (about 5%) in one of 11 Å. The search for forms had one round unless the method says two, and it can miss a lower one, above all in a glass. After one round, a harder search put some charge over 0.1 eV lower in r²SCAN in 18 of 70 random defects, by 0.55 eV on average (19% of those formation energies) and up to 1.3. After two, a third round did so in 8 of 50 others, by 0.47 eV on average (23% of those formation energies) and up to 1.0. A state with fewer than two unpaired electrons had our DFT code's light search for lower electronic states, and its standard one lowered none of 180 such states. In 139 defects, VASP's r²SCAN levels on the same structures differed by 0.02 eV on average (0.8% of the first layer's HSE06 gap).", "notes": ["In HSE06's charge 0 the H is no atom or hydride, but still a proton on an anion, and each electron beyond charge +1 lies on the stack's own atoms beside it.", "The defect may have further levels in its own layer's wider gap, since a charge whose orbital lies in the bands of GaN can't be kept on it here.", "In charge +1 it lies 2.8 Å into the amorphous Si₃N₄ from interface 2, GaN(1-100) under Si₃N₄.", "In HSE06 the valence band of amorphous Si₃N₄ reaches into the gap of GaN, to 0.99 eV, so a level or a Fermi level under that lies in that band.", "At a level outside the gap of GaN, one of the two charges would in time give its carrier to those bands. It stays at the defect here, since this thin cell's gap is wider or its own atoms hold it."], "conventions": "Edges, levels and orbitals count from each functional's own valence edge of GaN, where that layer comes nearest to the defect. A formation energy has the Fermi level there, and exchanges atoms with H₂ molecules. Atoms keep their numbers in the clean stack. The near atoms' places count from the defect's centre, with z across the layers. Each is at its periodic image nearest that, so a bond may cross the cell's edge. An IAO charge is an atom's charge in our DFT code's intrinsic atomic orbitals. A distortion includes any shift of whole layers against each other, which so small a cell can exaggerate.", "band_edges_eV": {"HSE06": {"GaN": {"valence": 0.0, "conduction": 3.21}, "amorphous Si₃N₄": {"valence": 0.99, "conduction": 5.44}}, "HISS": {"GaN": {"valence": 0.0, "conduction": 4.06}, "amorphous Si₃N₄": {"valence": 0.94, "conduction": 6.21}}, "TASK": {"GaN": {"valence": 0.0, "conduction": 3.11}, "amorphous Si₃N₄": {"valence": 1.06, "conduction": 5.57}}, "r²SCAN": {"GaN": {"valence": 0.0, "conduction": 2.36}, "amorphous Si₃N₄": {"valence": 1.05, "conduction": 4.6}}, "G₀W₀ from HSE06, in the bulk crystal, on HSE06's scale, with no like correction to the defect's levels": {"known_error": "G₀W₀'s edges aren't shown to be better than the hybrids'. It has no vertex terms or vibrations, its gap of Si is 1.41 eV, or 26% over the 1.12 measured at room temperature, and a start from r²SCAN made seven crystals' gaps 6 to 15% narrower.", "GaN": {"valence": -0.8, "conduction": 3.11}}}, "lowest held charges as the Fermi level rises through the gap of GaN": {"HSE06": ["+1"], "HISS": ["+1"], "TASK": ["+1"], "r²SCAN": ["+1"]}, "charge_transition_levels": [{"charges": "+1/0", "eV": {"HSE06": 5.12, "HISS": 5.68, "TASK": 4.83}, "against GaN": {"over the conduction edge": ["HSE06", "HISS", "TASK"]}, "in_HSE06": {"both_charges_can_be_the_lowest": false, "mass_weighted_distortion_angstrom_root_u": 4.8, "note": "The two charges differ in their bonds, so the distortion and any relaxation energy include that rebonding, which may have a barrier.", "from the edges of GaN, eV": {"over_valence": 5.12, "under_conduction": -1.91}, "from the edges of amorphous Si₃N₄, eV": {"over_valence": 4.12, "under_conduction": 0.32}, "at the fixed atoms of charge 0": {"vertical_level_eV": 2.85, "relaxation_energy_eV": 2.27}, "eV in a cell of twice the area": 5.13}}, {"charges": "+1/−1", "eV": {"HSE06": 3.78, "HISS": 4.24, "TASK": 3.3, "r²SCAN": 3.15}, "against GaN": {"over the conduction edge": ["HSE06", "HISS", "TASK", "r²SCAN"]}, "in_HSE06": {"both_charges_can_be_the_lowest": true, "mass_weighted_distortion_angstrom_root_u": 5.7, "note": "The two charges differ in their bonds, so the distortion and any relaxation energy include that rebonding, which may have a barrier.", "from the edges of GaN, eV": {"over_valence": 3.78, "under_conduction": -0.57}, "from the edges of amorphous Si₃N₄, eV": {"over_valence": 2.78, "under_conduction": 1.66}, "eV in a cell of twice the area": 3.78}}, {"charges": "0/−1", "eV": {"HSE06": 2.43, "HISS": 2.8, "TASK": 1.78}, "against GaN": {"in the gap": ["HSE06", "HISS", "TASK"]}, "in_HSE06": {"both_charges_can_be_the_lowest": false, "mass_weighted_distortion_angstrom_root_u": 2.6, "note": "The two charges differ in their bonds, so the distortion and any relaxation energy include that rebonding, which may have a barrier.", "from the edges of GaN, eV": {"over_valence": 2.43, "under_conduction": 0.78}, "from the edges of amorphous Si₃N₄, eV": {"over_valence": 1.44, "under_conduction": 3.0}, "at the fixed atoms of charge −1": {"vertical_level_eV": 0.97, "relaxation_energy_eV": 1.47}, "eV in a cell of twice the area": 2.42}}], "U = E(q+1) + E(q−1) − 2E(q), in eV, by q": {"0": {"HSE06": -2.68, "HISS": -2.88, "TASK": -3.06}}, "charge_states": [{"charge": "+1", "formation_energy_eV": {"HSE06": -3.3, "HISS": -3.71, "r²SCAN": -2.65}, "in_HSE06": {"net_spin_moment_mu_B": 0, "atoms": [{"atom": "H299", "bonds_angstrom": {"N189": 1.033}, "iao_charge": 0.33}], "new_bonds_angstrom": {"N189–H299": 1.03}, "largest_move_of_a_host_atom_angstrom": {"within 5 Å": 1.27, "beyond": 0.09}, "included_correction_for_periodic_images_eV": 0.12, "near_atoms_angstrom": {"N287": [-0.96, 0.03, -0.48], "Si239": [-0.44, 1.12, -1.66], "N254": [1.17, 1.36, -1.24], "Si195": [-1.29, -1.55, -0.93], "Si200": [-1.86, 1.31, 0.32], "Si236": [1.89, 1.42, 0.32], "N7": [1.63, 0.53, 1.84], "N2": [-1.63, 0.62, 2.0], "N265": [-1.17, -2.5, 0.44], "N295": [-1.03, 2.5, -0.75], "Ga1": [-1.47, -1.42, 1.99], "Ga5": [1.75, -1.52, 1.77], "H299": [0.79, -2.37, -1.53], "N189": [-0.01, -2.1, -2.12], "Ga25": [0.02, 1.19, 2.89], "N274": [-0.62, 0.31, -3.21], "N263": [1.56, 3.05, 0.56]}}, "change of HSE06's formation energy in a cell of twice the area, eV": -0.01, "higher_forms_without_the_electronic_search": {"HSE06": [{"eV_higher": 0.2, "net_spin_moment_mu_B": 0, "new_bonds_angstrom": {"N189–H299": 1.02, "H190–N247": 1.05}, "broken_bonds_angstrom": {"N189–H190": 1.78}}], "r²SCAN": [{"eV_higher": 0.2, "net_spin_moment_mu_B": 0, "new_bonds_angstrom": {"N189–H299": 1.02, "H190–N247": 1.06}, "broken_bonds_angstrom": {"N189–H190": 1.78}}, {"eV_higher": 0.44, "net_spin_moment_mu_B": 0, "new_bonds_angstrom": {"N259–H299": 1.03}}, {"eV_higher": 0.57, "net_spin_moment_mu_B": 0, "new_bonds_angstrom": {"N287–H299": 1.02}}, {"eV_higher": 0.89, "net_spin_moment_mu_B": 0, "new_bonds_angstrom": {"N258–H299": 1.04}}, {"eV_higher": 1.06, "net_spin_moment_mu_B": 0, "new_bonds_angstrom": {"N254–H299": 1.03}}]}}, {"charge": "0", "formation_energy_eV": {"HSE06": 1.82, "HISS": 1.98}, "in_HSE06": {"net_spin_moment_mu_B": 1, "atoms": [{"atom": "H299", "bonds_angstrom": {"N287": 1.063}, "iao_charge": 0.22}, {"atom": "Si236", "bonds_angstrom": {"N263": 1.716, "N258": 1.77, "N7": 1.818, "N254": 1.924}, "bond_angles_degrees": [83.1, 84.9, 104.7, 111.2, 112.5, 155.6], "iao_charge": 1.17, "iao_charge_in_the_clean_stack": 1.47}], "new_bonds_angstrom": {"Si217–N254": 2.0, "N287–H299": 1.06}, "largest_move_of_a_host_atom_angstrom": {"within 5 Å": 0.32, "beyond": 0.15}, "hirshfeld_spins": {"Si236": 0.3, "N7": 0.11, "H299": 0.08, "N287": 0.08}, "hyperfine_couplings_MHz": [{"atom": "Si236", "isotope": "Si-29", "isotropic": -455.9, "principal_values": [-519.9, -426.2, -421.7]}, {"atom": "N7", "isotope": "N-14", "isotropic": 106.3, "principal_values": [102.2, 102.9, 113.8]}, {"atom": "Ga5", "isotope": "Ga-69", "isotropic": 41.0, "principal_values": [35.6, 37.2, 50.1]}, {"atom": "H299", "isotope": "H-1", "isotropic": -5.8, "principal_values": [-30.7, -26.7, 40.2]}], "localised_orbitals": [{"eV": 3.19, "spin": "up", "filling": 1.0, "share_on_the_near_atoms": 0.78, "largest_shares": {"Si236": 0.21, "H299": 0.2, "N7": 0.12, "N254": 0.08}}], "included_correction_for_periodic_images_eV": 0.0, "near_atoms_angstrom": {"H299": [0.0, 0.0, 0.0], "N287": [-0.92, 0.01, -0.53], "Si236": [1.75, 1.23, 0.38], "Si239": [-0.5, 1.17, -1.8], "Si195": [-1.23, -1.66, -1.02], "Si200": [-1.89, 1.37, 0.3], "N254": [1.08, 1.6, -1.38], "N2": [-1.59, 0.61, 1.97], "N7": [1.7, 0.51, 2.05], "N265": [-1.11, -2.51, 0.44], "Ga1": [-1.44, -1.45, 1.99], "N295": [-1.12, 2.49, -0.84], "Ga5": [1.77, -1.52, 1.8], "N189": [-0.06, -2.08, -2.17], "Ga25": [0.06, 1.17, 2.93], "N263": [1.45, 2.9, 0.62], "N274": [-0.69, 0.27, -3.25], "N258": [3.3, 0.96, -0.43]}}, "change of HSE06's formation energy in a cell of twice the area, eV": 0.01}, {"charge": "−1", "formation_energy_eV": {"HSE06": 4.26, "HISS": 4.78, "r²SCAN": 3.64}, "in_HSE06": {"net_spin_moment_mu_B": 0, "atoms": [{"atom": "H299", "bonds_angstrom": {"Si236": 1.499}, "iao_charge": -0.19}], "new_bonds_angstrom": {"Si217–N254": 1.91, "Si236–H299": 1.5}, "largest_move_of_a_host_atom_angstrom": {"within 5 Å": 0.39, "beyond": 0.14}, "included_correction_for_periodic_images_eV": 0.1, "near_atoms_angstrom": {"N287": [-0.98, 0.07, -0.56], "H299": [1.24, -0.28, -0.01], "Si236": [1.73, 1.09, 0.35], "Si239": [-0.5, 1.14, -1.77], "Si195": [-1.19, -1.57, -0.98], "Si200": [-1.86, 1.31, 0.24], "N254": [1.09, 1.66, -1.45], "N2": [-1.6, 0.62, 1.97], "N7": [1.7, 0.51, 2.09], "N265": [-1.08, -2.5, 0.43], "Ga1": [-1.43, -1.43, 1.96], "N295": [-1.15, 2.52, -0.9], "Ga5": [1.76, -1.5, 1.79], "N189": [-0.02, -2.04, -2.14], "N263": [1.34, 2.77, 0.65], "Ga25": [0.05, 1.19, 2.92], "N274": [-0.67, 0.28, -3.28]}}, "change of HSE06's formation energy in a cell of twice the area, eV": 0.0, "higher_forms_without_the_electronic_search": {"r²SCAN": [{"eV_higher": 0.51, "net_spin_moment_mu_B": 0, "new_bonds_angstrom": {"Ga25–H299": 1.86, "Si200–H299": 1.58}}, {"eV_higher": 1.17, "net_spin_moment_mu_B": 0, "new_bonds_angstrom": {"Si204–N250": 2.13, "Si220–H299": 1.48}}, {"eV_higher": 1.4, "net_spin_moment_mu_B": 0, "new_bonds_angstrom": {"Si217–N254": 1.99, "Si224–H299": 1.5}}, {"eV_higher": 2.33, "net_spin_moment_mu_B": 0, "new_bonds_angstrom": {"Si204–N250": 2.22, "Si217–N254": 2.0, "Si232–H299": 1.56, "Si239–H299": 1.52}}]}}], "charges_tried_and_not_held": {"r²SCAN": {"0": "an electron lay in the stack's own empty states, wholly or in part"}}, "agreement_of_the_functionals": {"formation_energies_of_one_sign": "3 of 3"}, "run_times": ["r²SCAN relaxation in our DFT code (298 atoms): 88 s on 16 vCPUs (AMD EPYC).", "search of the defect's forms with the learned potential PET-MAD, 2 runs (299 atoms): 456 to 520 s each on 16 vCPUs (AMD EPYC, Intel Xeon).", "r²SCAN single point with a search for lower states in our DFT code (298 atoms): 146 s on 16 vCPUs (AMD EPYC).", "r²SCAN rough single points on the proposed forms in our DFT code, 8 runs (299 atoms): 46 to 198 s each on 16 vCPUs (AMD EPYC 9755, Intel Xeon 6975P-C).", "r²SCAN relaxation in our DFT code, 27 runs (299 atoms): 12 to 34 s each on one H100.", "relaxations with a learned potential, and not DFT, 4 runs (299 atoms): 8 to 17 s each on one shared H100.", "r²SCAN single point with a search for lower states in our DFT code, 2 runs (299 atoms): 13 s each on one H100.", "HSE06 relaxation in our DFT code (298 atoms): 22 s on one H200.", "HSE06 single point with a search for lower states in our DFT code (298 atoms): 43 s on one H200.", "HSE06 relaxation in our DFT code, 7 runs (299 to 597 atoms): 17 to 100 s each on one H100.", "HSE06 single point with a search for lower states in our DFT code, 5 runs (299 atoms): 41 to 94 s each on one H100.", "HISS single point with a search for lower states in our DFT code, 3 runs (299 atoms): 56 to 73 s each on one H100.", "HISS single point with a search for lower states in our DFT code (298 atoms): 59 s on one H200.", "TASK single point with a search for lower states in our DFT code, 3 runs (299 atoms): 13 to 17 s each on one H100.", "TASK single point with a search for lower states in our DFT code (298 atoms): 153 s on 16 vCPUs (AMD EPYC).", "HSE06 relaxation in our DFT code (596 atoms): 509 s on 60 vCPUs (AMD EPYC)."]}